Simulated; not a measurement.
{"formula": "GeO2", "space_group": "P4_2/mnm", "property": "a dopant's or impurity's charge states, levels and formation energy", "of": {"defect": "Gd on Ge's site"}, "series": ["Guests on Ge's site in GeO2 (P4_2/mnm)", "Gd on Ge's site in different crystals"], "results": {"r²SCAN": {"method": {"name": "r²SCAN supercell at one k-point, searched from several starting structures in PBEsol, corrected for its size, and set against HSE06's band edges, with the energies of the states that are stable or nearly so from a larger supercell of 234 atoms, with the 4f electrons of Gd held in the core, as many as Gd³⁺ has", "program": "VASP 6.6.1 for the supercells and the alignment of the band edges, and our DFT code for the host's permittivities, gap in HSE06 and competing phases, with our own scripts for the search, the relaxations and the size correction", "known_error": "As it's run here, 23 levels of single acceptors were 0.20 eV from measured ones on average, or 48% of their mean depth, and mostly too deep. It gave no value for 1 more, which may be the harder ones. The tests of the method as it's run here weren't blind: the calculation, and our rules for which values count, were refined after results on those cases had been seen, though nothing was fitted to them. With earlier builds and no larger supercell, a blind test missed our pass mark on 15 acceptors, whose depths were 0.20 eV from measured ones on average (75% of the mean depth), and mostly too large. Any level at which the 4f shell of Gd gains or loses an electron is missing, and so is any charge that needs one. Localised holes have come out as much as 0.8 eV too deep, which for Zn in Ga₂O₃ was 108% of the measured depth. Formation energies were checked only for 8 interstitial 3d metals in Si, and were 0.43 eV (16%) from measured ones on average, and mostly too low.", "formation_energies": "They are VASP's, all raised by 0.06 eV, which is our DFT code's difference from it on single points at a charge of −1, each with its own elements. That is because VASP's PAW files here are lighter."}, "values": {"host_band_gap_in_HSE06_eV": 3.76, "stable_charges": [0, -1], "further_charges_may_be_stable": true, "transition_levels": [{"charges": "0/-1", "rests_on": "the carrier's orbital in the distorted cell without it, which avoids self-interaction", "above_valence_band_eV": 0.84, "below_conduction_band_eV": 2.92, "kind": "hole localised at the defect"}], "formation_energy_with_fermi_level_at_valence_band_top_eV": {"0": 5.13, "-1": 5.97}, "formation_energy_with_fermi_level_in_mid_gap_eV": 4.09, "growth_for_these_energies": {"favours_the_defect": "most", "chemical_potentials_from_elements_at_0_K_eV": {"Gd": -8.31, "Ge": -3.25}, "in_equilibrium_with": ["O₂ gas at 1000 K and 1 bar", "solid Gd₂Ge₂O₇ from OQMD"]}, "unpaired_electrons_outside_4f_shells": {"0": 1, "-1": 0}, "capture_of_a_carrier": {"charge_before": 0, "captures": "electron", "zero_phonon_line_eV": 2.91, "relaxation_energy_eV": 1.1, "mean_phonon_energy_meV": 63, "huang_rhys_factor": 17.6, "classical_barrier_to_nonradiative_capture_eV": 0.74, "emission_peak_if_radiative_eV": 1.81, "emission_width_at_300_K_eV": 0.68}}, "bader_charges": {"method": "Bader's partition of r²SCAN's density in our DFT code, on VASP's structures and spins, in units of e. They are usually much smaller than formal charges.", "by_the_cell's_charge": {"−1": {"guest": 2.19, "atom_that_it_replaces": 2.61, "nearest_neighbours": [{"element": "O", "count": 6, "mean_charge": -1.34, "in_the_perfect_crystal": -1.3}]}}}, "second_code": {"method": "Our DFT code repeated the stable states in r²SCAN as single points on VASP's structures and spins, with its own PAW files and its own energies of the elements. It then searched each for a lower electronic state, with the spin free and the atoms held. The structures, the band edges, any change in a larger supercell and any hydrogen-like estimate are taken from the first calculation, so those aren't checked. For a localised carrier only the closed shell at its structure was repeated, since its energy is taken from that.", "levels_above_valence_band": {"(0/−1)": {"VASP_eV": 0.84, "dft_eV": 0.81, "difference_as_percent_of_the_gap": -0.9}}, "formation_energy_from_the_elements_in_mid_gap": {"VASP_eV": -1.03, "dft_eV": -0.97, "difference_as_percent": 5.9}, "search_by_charge": {"−1": "It found no state more than 0.05 eV lower."}}}, "HSE06": {"method": {"name": "HSE06 supercell at one k-point, with the atoms relaxed from where r²SCAN left them after a search in PBEsol, and from its own state with a further hole, and corrected for its size, with r²SCAN's changes of energy in a larger supercell of 234 atoms, with the 4f electrons of Gd held in the core, as many as Gd³⁺ has", "program": "Our DFT code, after the semilocal runs in VASP 6.6.1, with our own scripts for the search, the relaxations and the size correction", "known_error": "As it's run here, 22 levels of single acceptors were 0.12 eV from measured ones on average, or 29% of their mean depth. It gave no value for 2 more, which may be the harder ones. The tests of the method as it's run here weren't blind: the calculation, and our rules for which values count, were refined after results on those cases had been seen, though nothing was fitted to them. Any level at which the 4f shell of Gd gains or loses an electron is missing, and so is any charge that needs one. It usually binds a localised hole less deeply than the study in r²SCAN does."}, "values": {"host_band_gap_eV": 3.78, "stable_charges": [1, 0, -1], "further_charges_may_be_stable": true, "transition_levels": [{"charges": "+1/0", "above_valence_band_eV": 0.12, "below_conduction_band_eV": 3.66}, {"charges": "0/-1", "above_valence_band_eV": 0.41, "below_conduction_band_eV": 3.37}], "capture_of_a_carrier": {"charge_before": 0, "captures": "electron", "zero_phonon_line_eV": 3.37, "relaxation_energy_eV": 1.28, "mean_phonon_energy_meV": 60, "huang_rhys_factor": 21.5, "classical_barrier_to_nonradiative_capture_eV": 0.85, "emission_peak_if_radiative_eV": 2.09, "emission_width_at_300_K_eV": 0.72}}}, "DD-RSH-CAM": {"method": {"name": "DD-RSH-CAM supercell at one k-point, with the atoms relaxed from where r²SCAN left them after a search in PBEsol, and from its own state with a further hole, and corrected for its size, with r²SCAN's changes of energy in a larger supercell of 234 atoms, with the 4f electrons of Gd held in the core, as many as Gd³⁺ has", "program": "Our DFT code, after the semilocal runs in VASP 6.6.1, with our own scripts for the search, the relaxations and the size correction", "known_error": "As it's run here, 20 levels of single acceptors were 0.53 eV from measured ones on average, or 122% of their mean depth, and mostly too deep. We count that as a miss. It gave no value for 4 more, which may be the harder ones. The tests of the method as it's run here weren't blind: the calculation, and our rules for which values count, were refined after results on those cases had been seen, though nothing was fitted to them. Any level at which the 4f shell of Gd gains or loses an electron is missing, and so is any charge that needs one. Localised holes have come out over 1 eV too deep, which for Li in MgO is over 150% of the measured depth."}, "values": {"host_band_gap_eV": 5.19, "stable_charges": [1, 0, -1], "further_charges_may_be_stable": true, "transition_levels": [{"charges": "+1/0", "above_valence_band_eV": 1.34, "below_conduction_band_eV": 3.85}, {"charges": "0/-1", "above_valence_band_eV": 1.59, "below_conduction_band_eV": 3.6}], "capture_of_a_carrier": {"charge_before": 0, "captures": "electron", "zero_phonon_line_eV": 3.6, "relaxation_energy_eV": 1.54, "mean_phonon_energy_meV": 60, "huang_rhys_factor": 25.7, "classical_barrier_to_nonradiative_capture_eV": 0.69, "emission_peak_if_radiative_eV": 2.06, "emission_width_at_300_K_eV": 0.79}}}}, "agreement": "The functionals r²SCAN, HSE06 and DD-RSH-CAM agree that this defect can turn negative (an acceptor level), but not on whether it can also turn positive (a donor level): in r²SCAN it is stable at a charge of 0 and −1; in HSE06 and DD-RSH-CAM at +1, 0 and −1. A level counts here however deep it is, and needn't dope the crystal. Further charges may be stable in each. Of the levels that can be compared, (+1/0) differs most: HSE06 and DD-RSH-CAM put it 3% and 26% of the way up their gaps, and differ by 23% of the gap. These results aren't independent: the hybrids start from r²SCAN's structures and spins, from each other's, or from their own with a further hole, and try no other charge, and r²SCAN takes HSE06's band edges. At a charge of +1 their spins differ, with a net moment of 0 μB in r²SCAN, 2 μB in HSE06 and 2 μB in DD-RSH-CAM.", "formation_energy_from_the_elements_in_mid_gap": {"about": "The guest comes from its element at 0 K, and any atom that it replaces returns to its own, so no compound limits their chemical potentials. The Fermi level is in the middle of HSE06's gap, and each method has its own lowest charge there. The elements have r²SCAN's structures and magnetic orders in each method, but for weak moments and moves worth under 0.05 eV, and any change that r²SCAN found in a larger supercell is added in each, unless the notes on HSE06 say otherwise. Unless it's noted otherwise, the r²SCAN and rev-vdW-DF2 values are VASP's, shifted by our DFT code's difference from it on single points in r²SCAN. The HSE06 value comes from the same code and supercells as its levels, with no dispersion forces. The rev-vdW-DF2 value comes from single points in VASP on r²SCAN's structures and spins, at each charge within 0.5 eV of the lowest in r²SCAN. HSE06's and rev-vdW-DF2's formation energies haven't been checked against measurements. The 4f electrons of Gd are held in the core, in the metal too, which may move all these values alike by some tenths of an eV.", "r²SCAN": {"program": "VASP, shifted towards our DFT code", "charge": -1, "energy_eV": -0.97}, "HSE06": {"program": "our DFT code", "charge": -1, "energy_eV": -0.98, "by_charge_with_fermi_level_at_valence_band_top_eV": {"+1": 0.38, "0": 0.5, "−1": 0.91}}, "rev-vdW-DF2": {"program": "VASP, shifted towards our DFT code", "charge": -1, "energy_eV": -0.41}, "agreement": {"on_the_sign": "they agree", "spread_eV": 0.57, "spread_as_percent_of_the_mean_size": 72}}, "explaining_quantities": {"about": "These are for the first supercell, and the charges that came out stable, except those whose energy is only an estimate. Each functional relaxes from the last one's structure, and stops once it's predicted to gain under 8 meV more (16 in r²SCAN, after its first step), so distances may be a few hundredths of an Å off its own minimum, or still the last one's. One k-point can split bonds that should be equal, by as much as 6% for a soft centre in a narrow gap, and so a splitting of that size doesn't show a real distortion. A guest's move off its site may be false too. Orbitals are Kohn–Sham ones at the supercell's one k-point, which misses the band edges, and count from that functional's own valence-band top with no correction for the cell's charge, so they aren't transition levels. The nearest atoms needn't all be bonded.", "host_band_edges_on_r²SCAN's_structure_with_the_mean_potentials_aligned": {"r²SCAN": {"valence_band_top_eV": 0.0, "conduction_band_bottom_eV": 2.48}, "HSE06": {"valence_band_top_eV": -0.94, "conduction_band_bottom_eV": 2.82}}, "host_static_permittivity_in_r²SCAN_principal_values": [10.5, 14.3, 14.3], "r²SCAN": {"moments_and_shares": "within VASP's atomic spheres", "nearest_atoms_of_the_replaced_atom_Å": {"O": [1.88, 1.88, 1.88, 1.88, 1.9, 1.9]}, "by_charge": {"0": {"nearest_atoms_Å": {"O": [2.05, 2.08, 2.13, 2.13, 2.23, 2.36]}, "guest_off_its_site_Å": 0.41, "largest_move_of_a_host_atom_Å": 0.44, "percent_of_the_trapped_carrier_on_the_guest": 0}, "-1": {"nearest_atoms_Å": {"O": [2.09, 2.1, 2.13, 2.14, 2.25, 2.26]}, "guest_off_its_site_Å": 0.35, "largest_move_of_a_host_atom_Å": 0.42, "the_cell's_moment_μB": 0, "highest_filled_orbital": {"eV": -0.09, "percent_on_the_guest": 0}, "lowest_empty_orbital": {"eV": 3.64, "percent_on_the_guest": 0}}}}, "HSE06": {"moments_and_shares": "Hirshfeld's and Voronoi's, in our DFT code", "nearest_atoms_of_the_replaced_atom_Å": {"O": [1.88, 1.88, 1.88, 1.88, 1.91, 1.91]}, "by_charge": {"+1": {"nearest_atoms_Å": {"O": [2.05, 2.07, 2.14, 2.14, 2.36, 2.36]}, "guest_off_its_site_Å": 0.45, "largest_move_of_a_host_atom_Å": 0.44, "the_cell's_moment_μB": 2, "moment_on_the_guest_μB": 0.01, "highest_filled_orbital": {"eV": -0.24, "percent_on_the_guest": 0}, "lowest_empty_orbital": {"eV": 1.21, "percent_on_the_guest": 1}}, "0": {"nearest_atoms_Å": {"O": [2.06, 2.09, 2.15, 2.15, 2.25, 2.36]}, "guest_off_its_site_Å": 0.39, "largest_move_of_a_host_atom_Å": 0.44, "the_cell's_moment_μB": 1, "moment_on_the_guest_μB": 0.01, "highest_filled_orbital": {"eV": -0.18, "percent_on_the_guest": 0}, "lowest_empty_orbital": {"eV": 1.26, "percent_on_the_guest": 0}}, "-1": {"nearest_atoms_Å": {"O": [2.1, 2.1, 2.15, 2.15, 2.25, 2.25]}, "guest_off_its_site_Å": 0.31, "largest_move_of_a_host_atom_Å": 0.41, "the_cell's_moment_μB": 0, "highest_filled_orbital": {"eV": -0.12, "percent_on_the_guest": 0}, "lowest_empty_orbital": {"eV": 4.99, "percent_on_the_guest": 0}}}}, "DD-RSH-CAM": {"moments_and_shares": "Hirshfeld's and Voronoi's, in our DFT code", "nearest_atoms_of_the_replaced_atom_Å": {"O": [1.87, 1.87, 1.87, 1.87, 1.92, 1.92]}, "by_charge": {"+1": {"nearest_atoms_Å": {"O": [2.06, 2.07, 2.15, 2.16, 2.37, 2.37]}, "guest_off_its_site_Å": 0.45, "largest_move_of_a_host_atom_Å": 0.45, "the_cell's_moment_μB": 2, "moment_on_the_guest_μB": 0.02, "highest_filled_orbital": {"eV": -0.21, "percent_on_the_guest": 0}, "lowest_empty_orbital": {"eV": 3.65, "percent_on_the_guest": 1}}, "0": {"nearest_atoms_Å": {"O": [2.05, 2.1, 2.16, 2.16, 2.25, 2.37]}, "guest_off_its_site_Å": 0.37, "largest_move_of_a_host_atom_Å": 0.43, "the_cell's_moment_μB": 1, "moment_on_the_guest_μB": 0.01, "highest_filled_orbital": {"eV": -0.16, "percent_on_the_guest": 0}, "lowest_empty_orbital": {"eV": 3.67, "percent_on_the_guest": 1}}, "-1": {"nearest_atoms_Å": {"O": [2.11, 2.11, 2.15, 2.16, 2.23, 2.23]}, "guest_off_its_site_Å": 0.25, "largest_move_of_a_host_atom_Å": 0.39, "the_cell's_moment_μB": 0, "highest_filled_orbital": {"eV": -0.11, "percent_on_the_guest": 0}, "lowest_empty_orbital": {"eV": 6.52, "percent_on_the_guest": 0}}}}}, "structure": {"host": {"relaxed_in": "r²SCAN", "relaxed_by": "our DFT code", "cell": {"a": 4.412, "c": 2.87}, "sites": [["Ge", "2a", 0, 0, 0], ["O", "4f", 0.3061, 0.3061, 0]], "starting_structure": "a measured one from the Crystallography Open Database"}, "defect_in_r²SCAN": {"supercell_vectors_Å": [[0.0, 8.823, -5.74], [8.823, 0.0, -5.74], [-8.823, 0.0, -5.74]], "the_16_nearest_atoms_from_the_guest_by_charge_Å": {"0": [["O", -0.7, 0.71, -1.8], ["O", -0.68, 0.69, 1.84], ["O", 1.8, 1.13, 0.06], ["O", -1.13, -1.8, 0.06], ["O", 1.16, -1.16, -1.52], ["O", 1.19, -1.19, 1.66], ["O", -2.66, 0.99, 0.04], ["O", -0.99, 2.67, 0.04], ["Ge", 0.31, -0.31, -2.9], ["Ge", 0.25, -0.25, 3.04], ["Ge", -1.97, 1.98, -1.46], ["Ge", -1.97, 1.97, 1.53], ["O", -1.06, -1.67, -2.85], ["O", 1.68, 1.06, -2.85], ["Ge", 2.55, 1.94, -1.4], ["Ge", -1.94, -2.55, -1.4]], "-1": [["O", -0.73, 0.73, 1.82], ["O", -0.73, 0.73, -1.83], ["O", 1.77, 1.19, 0.0], ["O", -1.21, -1.77, 0.0], ["O", 1.13, -1.15, 1.58], ["O", 1.13, -1.15, -1.58], ["O", -1.04, 2.71, 0.0], ["O", -2.72, 1.03, 0.0], ["Ge", 0.27, -0.28, 2.94], ["Ge", 0.27, -0.28, -2.94], ["Ge", -2.01, 2.0, 1.49], ["Ge", -2.01, 2.0, -1.5], ["O", 1.64, 1.09, 2.89], ["O", 1.64, 1.09, -2.89], ["O", -1.11, -1.64, 2.89], ["O", -1.11, -1.64, -2.89]]}}}, "notes": {"on all the methods": ["Charges from +1 to −1 were calculated, in a supercell of 96 atoms whose images lie 10.5 Å apart. There, at one mean-value k-point, away from Γ, VASP relaxed 18 defect structures with PBEsol, and then, with r²SCAN, the best at each charge that the defect held. A relaxation stops, often at its first step in the second functional, once it is predicted to gain under 4 meV more in the first or 8 meV in the second (16 after its first step), and that gain is counted. One that runs out of steps may have up to 50 meV left. The size correction (after Kumagai and Oba) uses a static permittivity of 10.5 to 14.3 by axis. Of the structures in PBEsol, 4 began from random distortions, at a charge of −1. Where PBEsol left other forms near the best there, the lowest few were relaxed in r²SCAN too. Last, one in PBEsol began from the best structure of a nearby charge. That stage found no clearly lower state that is counted.", "The 4f electrons of Gd are held in the core, so any band edge, level or trapping that they would bring is left out.", "Only the nearest neighbours are listed, so longer bonds may be left out.", "Every value leaves out spin–orbit coupling, which in r²SCAN hardly changes the host's gap.", "The host was relaxed with its symmetry kept. On a coarser k-mesh that both codes took, VASP's gap with the supercell's PAW files differs from our DFT code's in HSE06 by −0.042 eV (−1.1%), and in DD-RSH-CAM by −0.134 eV (−2.6%). The conduction-band bottom is set by our DFT code's gap, so depths below it from VASP's cells would change by as much against VASP's own.", "DD-RSH-CAM's share of exact exchange comes from the electronic permittivity in r²SCAN, and wasn't made self-consistent. Fitted to the screening in the random-phase approximation on r²SCAN's bands, its inverse range is 1.53 Å⁻¹.", "The search can still miss a lower structure. In 91 settled defects of a random sample, twelve further random starting structures at each charge that they held lowered the least energy at some Fermi level by over 0.1 eV in 11, in r²SCAN's first supercell. The median of those falls was 0.4 eV (17% of the gap), and the largest 1.9 eV. Counting unstable charges too, 27 of 424 states fell by over 0.1 eV. This record's values include no such further random structures.", "To scale any error here, 0.1 eV is 2.7% of this crystal's gap in HSE06. The tests and other runs of ours that the methods' notes cite mostly used earlier builds of the programs."], "on r²SCAN": ["Aligned by the mean electrostatic potential, HSE06's valence-band top lies 0.94 eV below r²SCAN's, and its conduction-band bottom 0.34 eV above r²SCAN's, whose gap is 2.48 eV with the supercell's settings. Unless it is said below, a deep level stays put while those edges move, so its depth changes by that edge's shift.", "With r²SCAN, VASP also relaxed the states that are stable or nearly so in a larger supercell, of 234 atoms whose images lie 13.5 Å apart, and corrected them likewise. That changed their energies by −0.11 eV at 0 with the hole trapped, −0.24 eV at 0 with the hole trapped in another way and −0.20 eV at −1. The results include those changes, while the structures and the relaxation that follows a capture are the first cell's. Any other charge takes the change of the nearest one that was repeated without a trapped carrier. Counting from the valence-band top, the first cell alone gave (0/−1) at 0.85 eV. A still larger cell might move the formation energy by up to as much again, either way.", "At the level (0/−1) the hole is localised on a single O (one with 1 Gd and 2 Ge neighbours). Its energy is taken from the orbital that it empties, in the distorted cell with that orbital filled, since r²SCAN would spread it out, and moves with the valence-band top from r²SCAN to HSE06. It isn't known whether the defect can turn positive, since no starting structure put a second hole into the first one's distortion.", "At a charge of −1, it has 6 O at 2.09 to 2.26 Å, where Ge had 6 O at 1.88 to 1.91 Å, and lies 0.4 Å off the site. At a charge of 0 the defect has the localised hole. 75% of its orbital is on one O. The O's 2 bonds to Ge, of 1.82 Å, lengthen by 0.10 Å, and its bond to Gd, of 2.25 Å, lengthens by 0.11 Å.", "At a charge of 0 the defect can capture an electron from the conduction-band bottom, which frees 2.91 eV. The atoms then move, by 1.9 amu^½ Å in mass-weighted distance, and give 1.10 eV to phonons, so the emission peaks at 1.81 eV. Of that relaxation, 0.34 eV is the correction for the cell's size, mostly for the ions' polarisation beyond it. The motion and its forces are only those within the cell. By the forces that set off that motion, the phonons' mean energy is 63 meV, and so the Huang–Rhys factor is 18. That makes the band 0.62 eV wide at half its height in the cold, and 0.68 eV at 300 K. The two states' parabolas cross 0.74 eV up, which is the classical barrier to capture without light. Any error in HSE06's gap passes into these energies. Stiff modes rule the phonons' mean energy, so the Huang–Rhys factor is a lower bound. This isn't the light of a transition within Gd's own d or f shells, which wasn't calculated. In our tests of an earlier version of this method in GaN, emission peaks were 0.15 to 0.9 eV too low, or 4 to 26% of its gap.", "With the Fermi level at the valence-band top, the formation energy is 6.22 eV at a charge of +1. By these runs that charge is never stable, and in a larger cell the defect may not keep it.", "O₂ is taken as no richer than at 1000 K and 1 bar, and all else is at 0 K.", "HSE06 often makes so wide a gap too narrow, by a few tenths of an eV or, in the widest, by over 2 eV, so levels may lie further from one edge or both than is given, and one just inside the true gap may be missed. The edges' error also passes into the formation energies of charged states, and of those with a shallow or localised carrier.", "The chemical potentials rest on energies at 0 K in r²SCAN, by our DFT code, of the elements, the host and any competing phases, each relaxed within its symmetry and searched for lower magnetic states in small cells. Those phases were picked from lists of known and predicted crystals by earlier calculations and learned potentials' estimates, so one may have been missed. Unmeasured cells that seem to be only the host with a little of the guest weren't counted.", "In our DFT code's runs too the 4f electrons of Gd were held in the core, which can put a potential that is counted from the metal some tenths of an eV off."], "on HSE06": ["Our DFT code then relaxed the perfect cell and four of the defect's structures in HSE06, on the same lattice. The perfect cell's atoms moved by up to 0.01 Å, which gained 0.04 eV, and the defect's structures were given the same moves beforehand. The valence-band top and the gap of 3.78 eV are HSE06's by our DFT code for the crystal's own cell, whose atoms were relaxed likewise, but on a k-mesh and with its symmetry kept. That widened the gap by 0.02 eV.", "At each structure's end our DFT code searched for a lower electronic state, with the net spin free. The atoms were held in that search, so it can miss a state that is lower only once they have moved. For the states that count it found none more than 0.03 eV lower.", "At a charge of +1 the defect was also relaxed from this hybrid's state at a charge of 0, with a further hole put on another O nearby, which gave the state that counts, whose gain on relaxing is from there. It takes the larger supercell's change at 0, whatever is said of its own charge.", "With r²SCAN, VASP also relaxed the states that are stable or nearly so in a larger supercell, of 234 atoms whose images lie 13.5 Å apart, and corrected them likewise. That changed their energies by −0.24 eV at 0 and −0.20 eV at −1. HSE06 wasn't run in that cell, and its energies at those charges are given the same changes. Any other charge takes the change of the nearest one that was repeated without a trapped carrier. Where its own hole is spread and not trapped, that state takes the change of the one without it.", "As the Fermi level rises through the gap, the defect's charge goes from +1 to 0, then −1. (+1/0) lies 0.12 eV above the valence-band top and 3.66 eV below the conduction-band bottom. (0/−1) lies 0.41 eV above the valence-band top and 3.37 eV below the conduction-band bottom.", "Counting from the valence-band top, the study from r²SCAN's energies, in HSE06's gap of 3.76 eV on r²SCAN's structure, has (0/−1) at 0.84 eV. That study's energy at a charge of 0 isn't plain r²SCAN's, whose self-interaction tends to spread a carrier. The trapped hole's energy is taken from its orbital, as calculated in the same structure without that carrier.", "At a charge of −1, it has 6 O at 2.10 to 2.25 Å, where Ge had 6 O at 1.87 to 1.92 Å, and lies 0.3 Å off the site. At a charge of 0, with one unpaired electron and 76% of the atoms' spin on one O, it has 6 O at 2.06 to 2.36 Å, where Ge had 6 O at 1.87 to 1.92 Å, and lies 0.4 Å off the site. At a charge of +1, with two unpaired electrons and 76% of the atoms' spin on two O, it has 6 O at 2.05 to 2.36 Å, where Ge had 6 O at 1.87 to 1.92 Å, and lies 0.5 Å off the site.", "The defect's own relaxation in HSE06 gained 1.05 eV at +1, 0.05 eV at 0 and 0.04 eV at −1. With self-interaction taken out, the study in r²SCAN traps a hole 0.84 eV from the valence-band top, at a charge of 0. Methods can differ by half an eV or more on such a carrier, even on one structure.", "At a charge of 0 the defect can capture an electron from the conduction-band bottom, which frees 3.37 eV. The atoms then move, by 2.3 amu^½ Å in mass-weighted distance, and give 1.28 eV to phonons, so the emission peaks at 2.09 eV. Of that relaxation, 0.34 eV is the correction for the cell's size, mostly for the ions' polarisation beyond it. The motion and its forces are only those within the cell. By the forces that set off that motion, the phonons' mean energy is 60 meV, and so the Huang–Rhys factor is 22. That makes the band 0.65 eV wide at half its height in the cold, and 0.72 eV at 300 K. The two states' parabolas cross 0.85 eV up, which is the classical barrier to capture without light. Any error in HSE06's gap passes into these energies. Stiff modes rule the phonons' mean energy, so the Huang–Rhys factor is a lower bound. This isn't the light of a transition within Gd's own d or f shells, which wasn't calculated. This hybrid's light, as it's calculated here, wasn't checked against measurement.", "HSE06 often makes so wide a gap too narrow, by a few tenths of an eV or, in the widest, by over 2 eV, so levels may lie further from one edge or both than is given, and one just inside the true gap may be missed.", "The search can miss holes that are trapped on separate anions, and the hybrid was given a further start for them only where its notes say so, on one choice of atoms. So a state with several holes may lie lower than any here, by some tenths of an eV or more, which would move or add levels on the valence band's side.", "A further hole began with its spin parallel to the others. "], "on DD-RSH-CAM": ["Our DFT code then relaxed the perfect cell and four of the defect's structures in DD-RSH-CAM, on the same lattice. The perfect cell's atoms moved by up to 0.01 Å, which gained 0.12 eV, and the defect's structures were given the same moves beforehand. The valence-band top and the gap of 5.19 eV are DD-RSH-CAM's by our DFT code for the crystal's own cell, whose atoms were relaxed likewise, but on a k-mesh and with its symmetry kept. That widened the gap by 0.04 eV. DD-RSH-CAM's share of exact exchange falls from 100% at short range to 25% at long range, which is the inverse of the crystal's electronic permittivity, and is half way between at 0.3 Å.", "At each structure's end our DFT code searched for a lower electronic state, with the net spin free. The atoms were held in that search, so it can miss a state that is lower only once they have moved. For the states that count it found none more than 0.03 eV lower.", "At a charge of +1 the defect was also relaxed from this hybrid's state at a charge of 0, with a further hole put on another O nearby, which gave the state that counts, whose gain on relaxing is from there. It takes the larger supercell's change at 0, whatever is said of its own charge.", "With r²SCAN, VASP also relaxed the states that are stable or nearly so in a larger supercell, of 234 atoms whose images lie 13.5 Å apart, and corrected them likewise. That changed their energies by −0.24 eV at 0 and −0.20 eV at −1. DD-RSH-CAM wasn't run in that cell, and its energies at those charges are given the same changes. Any other charge takes the change of the nearest one that was repeated without a trapped carrier. Where its own hole is spread and not trapped, that state takes the change of the one without it.", "As the Fermi level rises through the gap, the defect's charge goes from +1 to 0, then −1. (+1/0) lies 1.34 eV above the valence-band top and 3.85 eV below the conduction-band bottom. (0/−1) lies 1.59 eV above the valence-band top and 3.60 eV below the conduction-band bottom.", "Counting from the valence-band top, the study from r²SCAN's energies, in HSE06's gap of 3.8 eV, has (0/−1) at 0.84 eV. That puts (0/−1) 2.91 eV below HSE06's conduction-band bottom. That study's energy at a charge of 0 isn't plain r²SCAN's, whose self-interaction tends to spread a carrier. The trapped hole's energy is taken from its orbital, as calculated in the same structure without that carrier.", "At a charge of −1, it has 6 O at 2.11 to 2.23 Å, where Ge had 6 O at 1.87 to 1.92 Å. At a charge of 0, with one unpaired electron and 85% of the atoms' spin on one O, it has 6 O at 2.05 to 2.37 Å, where Ge had 6 O at 1.87 to 1.92 Å, and lies 0.4 Å off the site. At a charge of +1, with two unpaired electrons and 85% of the atoms' spin on two O, it has 6 O at 2.06 to 2.37 Å, where Ge had 6 O at 1.87 to 1.92 Å, and lies 0.5 Å off the site.", "The defect's own relaxation in DD-RSH-CAM gained 0.93 eV at +1, 0.15 eV at 0 and 0.11 eV at −1. With self-interaction taken out, the study in r²SCAN traps a hole 0.84 eV from the valence-band top, at a charge of 0. Methods can differ by half an eV or more on such a carrier, even on one structure.", "At a charge of 0 the defect can capture an electron from the conduction-band bottom, which frees 3.60 eV. The atoms then move, by 2.7 amu^½ Å in mass-weighted distance, and give 1.54 eV to phonons, so the emission peaks at 2.06 eV. Of that relaxation, 0.36 eV is the correction for the cell's size, mostly for the ions' polarisation beyond it. The motion and its forces are only those within the cell. By the forces that set off that motion, the phonons' mean energy is 60 meV, and so the Huang–Rhys factor is 26. That makes the band 0.72 eV wide at half its height in the cold, and 0.79 eV at 300 K. The two states' parabolas cross 0.69 eV up, which is the classical barrier to capture without light. Any error in DD-RSH-CAM's gap passes into these energies. Stiff modes rule the phonons' mean energy, so the Huang–Rhys factor is a lower bound. This isn't the light of a transition within Gd's own d or f shells, which wasn't calculated. This hybrid's light, as it's calculated here, wasn't checked against measurement.", "In our tests on oxides of Zn, Cd or main-group metals, DD-RSH-CAM's gap was usually wider than the measured one, in nine of them by 0.7 eV on average. So this gap may be too wide, and levels may lie nearer one edge or both than is given.", "The search can miss holes that are trapped on separate anions, and the hybrid was given a further start for them only where its notes say so, on one choice of atoms. So a state with several holes may lie lower than any here, by some tenths of an eV or more, which would move or add levels on the valence band's side.", "A further hole began with its spin parallel to the others. "]}, "run_times": ["HSE06 single point, with a search for lower states, in our DFT code, 2 runs (96 atoms): 311 to 466 s each on 8 vCPUs (AMD EPYC, Intel Xeon).", "HSE06 relaxation, with a search for lower states, in our DFT code, 5 runs (96 atoms): 208 to 1,907 s each on 8 vCPUs (AMD EPYC, Intel Xeon).", "HSE06 band edges of the host in our DFT code (6 atoms): 5 s on 16 vCPUs (AMD EPYC).", "HSE06 relaxation of the host's own cell in our DFT code (6 atoms): 18 s on 8 vCPUs (AMD EPYC).", "HSE06 band edges of the host in our DFT code (6 atoms): 11 s on 8 vCPUs (AMD EPYC).", "DD-RSH-CAM single point, with a search for lower states, in our DFT code, 2 runs (96 atoms): 352 to 430 s each on 8 vCPUs (AMD EPYC).", "DD-RSH-CAM relaxation, with a search for lower states, in our DFT code, 5 runs (96 atoms): 293 to 3,452 s each on 8 vCPUs (AMD EPYC, Intel Xeon).", "DD-RSH-CAM band edges of the host in our DFT code (6 atoms): 8 s on 16 vCPUs (AMD EPYC).", "DD-RSH-CAM relaxation of the host's own cell in our DFT code (6 atoms): 23 s on 8 vCPUs (AMD EPYC).", "DD-RSH-CAM band edges of the host in our DFT code (6 atoms): 26 s on 8 vCPUs (AMD EPYC).", "HSE06 single point of a reference in our DFT code, 2 runs (2 atoms): 20 to 27 s each on 8 vCPUs (AMD EPYC).", "r²SCAN single point, with a search for lower states, in our DFT code, 3 runs (96 atoms): 48 to 101 s each on 8 vCPUs (AMD EPYC, Intel Xeon).", "r²SCAN single point of a reference in our DFT code, 2 runs (2 atoms): 4 to 6 s each on 8 vCPUs (AMD EPYC)."]}